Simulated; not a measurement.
{"formula": "Cs2NaBiCl6", "space_group": "Fm-3m", "property": "Seebeck coefficient against doping and temperature", "of": {"carriers": "electrons"}, "method": {"name": "Boltzmann equation at a constant relaxation time, on r²SCAN's bands with spin–orbit coupling and without rVV10", "program": "The DFT code and BoltzTraP2 26.3.1", "known_error": "In our only tests with gaps over 1 eV in r²SCAN, on three oxides and TiCoSb, whose gaps reach 2.2 eV, it fell short of all 14 measured coefficients, typically by a third."}, "notes": ["BoltzTraP2 interpolated the bands from 43 k-points that symmetry leaves distinct, and misses further points near the edges by about 1 meV.", "Each mass is that of one parabolic band with as many electrons and the same conductivity or Seebeck coefficient.", "While one sign of carrier conducts, the coefficient depends on how the relaxation time changes with energy, and not on its length. The second set of values has scattering in proportion to the density of states, which in doped crystals missed measurements by more, nearly always falling short, and sometimes had the wrong sign.", "Doping only moves the Fermi level in the static crystal's bands, which is crude at 10²¹ per cm³. Phonon drag and polarons are left out, and whether the crystal can be so doped or so heated isn't calculated.", "The remaining notes are on the crystal's structure and ground state.", "Without spin–orbit coupling, the gap in r²SCAN+rVV10 of a compound of Pb, Bi or Po can be far wider than the real one, as it is in PbTe and Bi₂Te₃.", "With spin–orbit coupling a gap in r²SCAN+rVV10 is usually too narrow, so it needn't be nearer the real one than the gap without."], "structure": {"cell": {"a": 10.767}, "sites": [["Cs", "8c", 0.25, 0.25, 0.25], ["Na", "4a", 0, 0, 0], ["Bi", "4b", 0.5, 0.5, 0.5], ["Cl", "24e", 0.2502, 0, 0]], "relaxed_in": "r²SCAN+rVV10", "starting_structure": "a measured one from the Crystallography Open Database"}, "values": {"net_doping_per_cm3": [1e+18, 1e+19, 1e+20, 1e+21], "seebeck_coefficient_microvolt_per_K": {"300 K": [-569, -372, -194, -84], "600 K": [-682, -484, -290, -112], "900 K": [-719, -520, -323, -124]}, "seebeck_coefficient_with_scattering_by_density_of_states_microvolt_per_K": {"300 K": [-489, -293, -113, -24], "600 K": [-597, -399, -207, -54], "900 K": [-654, -456, -260, -78]}, "conductivity_over_relaxation_time_1e18_per_ohm_m_s": {"300 K": [0.014, 0.14, 1.3, 9.2], "600 K": [0.01, 0.099, 0.96, 7.5], "900 K": [0.0074, 0.074, 0.72, 5.9]}, "fermi_level_above_the_conduction_band_bottom_eV": {"300 K": [-0.1, -0.04, 0.03, 0.14], "600 K": [-0.28, -0.16, -0.04, 0.11], "900 K": [-0.49, -0.31, -0.13, 0.08]}, "conductivity_mass_in_electron_masses": {"300 K": [2.0, 2.0, 2.2, 3.0], "600 K": [2.8, 2.8, 2.9, 3.8], "900 K": [3.8, 3.8, 3.9, 4.8]}, "seebeck_mass_in_electron_masses": {"300 K": [1.8, 1.8, 2.0, 2.9], "600 K": [2.2, 2.2, 2.2, 2.1], "900 K": [1.9, 1.9, 1.9, 1.6]}, "highest_power_factor_over_relaxation_time_1e10_W_per_m_K2_s": {"300 K": 6.8, "600 K": 12, "900 K": 11}, "doping_at_that_power_factor_per_cm3": {"300 K": 7e+20, "600 K": 5e+20, "900 K": 5e+20}, "seebeck_coefficient_at_that_power_factor_microvolt_per_K": {"300 K": -97, "600 K": -171, "900 K": -192}, "with_a_coefficient_of_at_least_100_microvolt_per_K": {"highest_power_factor_over_relaxation_time_1e10_W_per_m_K2_s": {"300 K": 6.8}, "doping_at_that_power_factor_per_cm3": {"300 K": 7e+20}, "seebeck_coefficient_at_that_power_factor_microvolt_per_K": {"300 K": -100}}, "gap_of_these_bands_eV": 3.22}, "ground_state": {"method": "r²SCAN+rVV10", "program": "dft", "energy_above_hull_meV_per_atom": 0, "magnetic_order": "none"}, "notes_on_the_results": {"notes": ["The bands have a gap of 3.22 eV, against a gap of 4.20 eV without spin–orbit coupling.", "Within 0.3 eV of their bottom, the conduction bands have minima at Γ (one valley).", "The highest power factor is sought among the dopings of 10¹⁷ to 10²¹ per cm³ that give the coefficient the carriers' own sign, and leave the Fermi level within 0.5 eV of the gap. At 300 K its coefficient is under 100 μV/K in size, so the carriers' own conduction of heat would leave a poor thermoelectric."]}, "run_times": {"this_property": ["r²SCAN single point, 2 runs (10 atoms): 4 s (3×3×3 k-mesh) and 4 s (5×5×5 k-mesh) on 4 vCPUs (AMD EPYC).", "r²SCAN single point with band energies, 2 runs (10 atoms, 3×3×3 k-mesh): 6 s (bands at 22 k-points) and 10 s (bands at 13 k-points) on 4 vCPUs (AMD EPYC).", "r²SCAN+SOC single point with band energies, 2 runs (10 atoms, 3×3×3 k-mesh): 6 s (bands at 10 k-points) and 16 s (bands at 73 k-points) on 16 vCPUs (Intel Xeon).", "BoltzTraP2, band interpolation and Boltzmann transport (10 atoms, 9 bands, 43 irreducible k-points): 3 s on 4 vCPUs (Intel Xeon).", "BoltzTraP2, band interpolation and search for valleys (10 atoms, 9 bands, 43 irreducible k-points): 2 s on 4 vCPUs (Intel Xeon).", "Together these used 7.8 vCPU-minutes."]}}